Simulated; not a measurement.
{"formula": "CoSi2", "space_group": "Fm-3m", "property": "sound speeds, the Debye temperature, and rough estimates of the thermal conductivity", "method": {"name": "Christoffel's equation for sound, starting from the crystal as relaxed in AM05", "program": "VASP 6.6.1", "run_in": "AM05", "by_quantity": ["Debye temperature, longitudinal speed of sound, transverse speed of sound: AM05, from the elastic constants"], "in_general": "The elastic constants, from strained cells in the ground state's own method, give the speeds and the Debye temperature. Cahill's model gives the conductivity of a glass, and Slack's formula a rough one for the crystal, with no scattering calculated and the anharmonicity guessed from Poisson's ratio. In our test on 51 measured crystals, with r²SCAN's elastic constants, Slack's was typically off by a factor of 2.6, either way. The ground state's own program gives the stresses. Our own scripts fit the elastic constants to them, and apply the published formulas."}, "values": {"longitudinal_sound_speed_of_a_polycrystal_in_km/s": 7.69, "shear_sound_speed_of_a_polycrystal_in_km/s": 3.88, "Debye_mean_of_the_sound_speeds_in_km/s": 4.32, "highest_sound_speed_in_any_direction_in_km/s": 8.04, "lowest_sound_speed_in_any_direction_in_km/s": 3.23, "acoustic_impedance_of_a_polycrystal_in_MRayl": 39.4, "Debye_temperature_from_the_elastic_constants_in_K": 556, "least_lattice_thermal_conductivity_at_300_K_by_Cahill's_model_in_W/(m_K)": 1.25, "lattice_thermal_conductivity_at_300_K_by_Slack's_formula_in_W/(m_K)": null}, "structure": {"cell": {"a": 5.304}, "sites": [["Co", "4a", 0, 0, 0], ["Si", "8c", 0.25, 0.25, 0.25]], "relaxed_in": "AM05", "starting_structure": "a measured one from the Crystallography Open Database"}, "notes_on_the_results": {"notes": ["Sound, from the elastic constants by VASP's AM05: in a polycrystal 7.69 km/s lengthwise and 3.88 in shear, from a bulk modulus of 200 GPa, a shear modulus of 77.1 GPa and a density of 5.12 g/cm³. Its acoustic impedance is 39.4 MRayl.", "The three waves' speeds in km/s are 7.27, 4.39 and 4.39 along a. Over all directions they range from 3.23 to 8.04.", "Debye temperature: 556 K, from a mean speed of 4.32 km/s, which is over the single crystal's directions and weights the slowest waves most.", "Cahill's model gives 1.25 W/(m K) at 300 K for the conductivity that its lattice would have as a glass, which is roughly the least that it could have.", "In AM05 it is a metal, whose electrons carry and scatter heat, so Slack's estimate is left out."]}, "run_times": {"this_calculation": ["The learned potential PET-OMat, finite-difference Hessian to precondition DFT's relaxation, 2 runs (3 atoms): 9 to 10 s each on 4 vCPUs (AMD EPYC).", "VASP, AM05 relaxation in a fixed cell for the elastic constants, 2 runs (3 atoms, 20×20×20 k-mesh, 3 steps): 2.1 to 3.6 min each on 16 vCPUs (AMD EPYC).", "Together these used 93 vCPU-minutes."]}}